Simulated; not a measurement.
{"formula": "Mo(PO4)F", "space_group": "C2/m", "property": "electronic permittivity and Born charges", "method": {"name": "HSE06 perturbation theory, with the ions held, on the structure from r²SCAN+U (U = 2.7 eV on Mo), in its magnetic order", "program": "dft", "known_error": "In our tests of HSE06 on 15 magnetic insulators, beside four in which it gave no value or didn't finish, the electronic permittivity was typically 6% from the measured one, and no crystal's mean error was much over 10%, except in two compounds of Eu, whose values were 20 and 51% too high, but no tested crystal had a moment on a 4d or 5d metal."}, "notes": ["The indices and the reflectance, at normal incidence, hold well below the gap and above the vibrations, and the polarisability is by Clausius and Mossotti's relation. A single permittivity is a mean over directions, and the single index and the reflectance follow from the mean electronic permittivity. The principal indices are listed lowest first, and the birefringence is their spread.", "Tensors have x along a and y in the plane of a and b, and a Born tensor is that of the atom at its site's listed position, with a row for each direction of the field. An element's sites are numbered in the structure's order.", "The structure's stability wasn't tested in HSE06.", "The remaining notes are on the crystal's structure and ground state.", "The gap in r²SCAN+U may be too narrow, but a U on Mo or W can also open a gap in a crystal that is really a metal.", "r²SCAN+U can choose the wrong magnetic order, or give one to a crystal that really has none."], "caution": "The crystal's structure or ground state is in some doubt; see the notes after the results.", "values": {"electronic_permittivity": 3.35, "refractive_index": 1.83, "principal_refractive_indices": [1.715, 1.833, 1.938], "birefringence": 0.223, "reflectance_below_the_gap": 0.086, "electronic_polarisability_Å3_per_formula_unit": 9.62, "electronic_permittivity_tensor": [[3.24, 0, 0.19], [0, 3.76, 0], [0.19, 0, 3.06]], "born_charges_e": [{"site": "Mo", "mean": 5.02, "tensor": [[4.54, 0, 1.16], [0, 5.93, 0], [0.85, 0, 4.59]]}, {"site": "P", "mean": 4.92, "tensor": [[4.98, 0, -0.54], [0, 5.76, 0], [0.57, 0, 4.0]]}, {"site": "O1", "mean": -1.83, "tensor": [[-1.11, 0, 0.03], [0, -1.18, 0], [-0.07, 0, -3.21]]}, {"site": "O2", "mean": -2.25, "tensor": [[-4.56, 0, -0.69], [0, -1.21, 0], [-0.76, 0, -0.97]]}, {"site": "O3", "mean": -2.27, "tensor": [[-1.32, 0.95, 0.28], [0.82, -4.33, -0.76], [0.05, -0.42, -1.16]]}, {"site": "F", "mean": -1.31, "tensor": [[-1.22, 0, -0.52], [0, -0.63, 0], [-0.69, 0, -2.08]]}]}, "structure": {"cell": {"a": 8.286, "b": 6.354, "c": 7.863, "beta": 117.68}, "sites": [["Mo", "4i", 0.1833, 0, 0.2117], ["P", "4i", 0.3654, 0, 0.6941], ["O", "4i", 0.2188, 0, 0.4859], ["O", "4i", 0.444, 0, 0.2939], ["O", "8j", 0.1537, 0.3075, 0.1986], ["F", "4i", 0.0956, 0, 0.9131]], "relaxed_in": "r²SCAN+U (U = 2.7 eV on Mo)", "starting_structure": "a calculated one from the Alexandria database"}, "ground_state": {"method": "r²SCAN+U", "program": "dft", "energy_above_hull_meV_per_atom": 26, "magnetic_order": "antiferromagnetic"}, "notes_on_the_results": {"notes": ["The remaining notes are on the crystal's structure and ground state.", "A U works against bonds between atoms of Mo or W, and favours moments in their place. In this crystal, atoms of Mo or W have moments, and their polyhedra share edges or faces. Not all such neighbours really bond. But if these do, their moments, their couplings and the gap may be false, and a form with shorter bonds may be more stable. An oxide may also seem much more stable than it is: of 36 with such moments, the U lowered the energy above the hull in 28, and by over 100 meV per atom in 11."]}, "run_times": {"this_property": ["HSE06 single point (14 atoms, 30 k-points, spin-polarised): 2.5 min on 16 vCPUs (Intel Xeon).", "HSE06 DFPT permittivity and Born charges with their ground state (14 atoms, 30 k-points, further k-points of its own for the field's response, spin-polarised): 4.5 min on 32 vCPUs (Intel Xeon).", "Together these used 3.1 vCPU-hours."]}}